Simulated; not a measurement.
{"formula": "Ca2Pt3Al9", "space_group": "C2/c", "property": "orbital make-up of the electronic states", "method": {"name": "r²SCAN, with Löwdin's projections of the states", "program": "our DFT code", "known_error": "In our tests on 61 crystals, our DFT code and VASP agreed within 0.05 eV on a centre and 1 point on a share nine times in ten, but another choice of orbitals often changes a share by 10 to 60% of itself, and typically moves a centre by 0.1 eV, or by 0.3 for an early metal's d and 0.7 for a metal's p."}, "notes": ["Our DFT code projects the states on free atoms' orbitals, made orthogonal by Löwdin's method, and our own script averages over energy, so counts and shares are approximate.", "A shell's centre is the mean energy of the middle 80% of its filled states, over all its element's atoms, and its marks are the means around their 10% and 90% points. Its count includes its share of the bonds, so a formally empty shell has one too.", "Energies are from the Fermi level, and states are counted down to −12 eV, or −17 for Al 3p. A shell may have gaps between its marks, so its centre is a mean and needn't be a level. Weight in a distant band can pull a mark far out, and the centre too.", "Densities of states are of both spins, and are converged to about 5%, except beside narrow peaks and in dips. Those at the Fermi level are averaged over about 0.1 eV, so beside a steep edge they take in its tail.", "The rest of the states lies in shells that aren't named, such as most elements' outer s, or in no orbital, as between the atoms. Most metals' empty p shells aren't projected on, so their neighbours' counts and shares take in part of that weight.", "The empty d shell of Ca is projected on for the shares, and not for the counts.", "The d shell of Ca is wide enough to take in part of the neighbours' states, so its weight at the Fermi level can be too high.", "These states are calculated without spin–orbit coupling, which would split Pt 5d."], "structure": {"cell": {"a": 13.183, "b": 7.578, "c": 10.459, "beta": 114.84}, "sites": [["Ca", "8f", 0.1683, 0.0833, 0.2496], ["Pt", "4c", 0.25, 0.25, 0], ["Pt", "8f", 0.0855, 0.2436, 0.5004], ["Al", "4e", 0, 0.375, 0.25], ["Al", "8f", 0.0587, 0.0838, 0.9247], ["Al", "8f", 0.1025, 0.317, 0.7482], ["Al", "8f", 0.1027, 0.4158, 0.0589], ["Al", "8f", 0.225, 0.4169, 0.4269]], "relaxed_in": "r²SCAN", "starting_structure": "a calculated one from the Alexandria database"}, "values": {"filled_shells": {"Pt 5d": {"electrons_per_atom": 9.0, "centre_eV": -4.59, "lower_mark_eV": -6.0, "upper_mark_eV": -2.8}, "Al 3p": {"electrons_per_atom": 2.3, "centre_eV": -3.72, "lower_mark_eV": -8.0, "upper_mark_eV": -0.8}}, "states_at_the_fermi_level_per_eV_per_atom": 0.16, "mean_states_per_eV_per_atom_in_ranges_from_the_fermi_level": {"−1.5 to 0 eV": 0.34, "−0.3 to 0 eV": 0.21, "0 to 0.3 eV": 0.12, "0 to 1.5 eV": 0.12}, "shares_at_the_fermi_level_percent": {"Al 3p": 51, "Ca 3d": 22, "Pt 5d": 9, "the rest": 18}, "states_at_the_fermi_level_per_eV_per_atom_of_its_element": {"Ca 3d": 0.24, "Pt 5d": 0.067, "Al 3p": 0.12}}, "ground_state": {"method": "r²SCAN", "program": "our DFT code", "energy_above_hull_meV_per_atom": 0, "magnetic_order": "none"}, "notes_on_the_results": {"notes": ["Within 1.5 eV of the Fermi level the density of states, per eV and atom and averaged over about 0.1 eV, is highest (0.61) at the upper end of that range. Within 1.5 eV of the Fermi level it is lowest (0.017) at +1.05 eV."]}, "run_times": {"this_property": ["Our DFT code, r²SCAN single point with density of states, 2 runs (28 atoms, 6×6×6 k-mesh, 11×11×11 k-mesh for the density of states): 4.7 to 4.9 min each on 16 vCPUs (Intel Xeon).", "Of these, the runs added for the analysis of the shells (methods run: r²SCAN) used 75 vCPU-minutes.", "Of these, the runs added for the analysis of the Fermi level (methods run: r²SCAN) used 78 vCPU-minutes.", "A calculation may also rest on runs that weren't added for it."]}}